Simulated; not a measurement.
{"formula": "Mg4Rh7Ge6", "space_group": "Im-3m", "property": "Bader charges", "method": {"name": "r²SCAN, with Bader's analysis of the density", "program": "our DFT code", "known_error": "In our tests on over 100 crystals, our DFT code's and VASP's mean charges of an element differed by 0.01 e in the median, and by about 0.3 e at most, in perchlorates, where our DFT code's match a calculation with all the electrons."}, "notes": ["Sites are numbered by element in the order of the structure's list, and are given only where an element's atoms differ by 0.05 e or more.", "A Bader charge is not an oxidation state: in a salt it's usually smaller, and in an alloy it also counts how the atoms share the space.", "Our own script averages the atoms' charges, and gives any maximum of the density on a bond between two like atoms of a non-metal or metalloid to those atoms.", "Electrons between the atoms, as in an electride, count as an atom's unless the density has a maximum there."], "values": {"mean_charges_e": {"Mg": 1.65, "Rh": -0.84, "Ge": -0.12}, "charges_of_unlike_sites_e": {"Rh1": -0.7, "Rh2": -0.86}, "mean_basin_volumes_Å3": {"Mg": 5.7, "Rh": 19.3, "Ge": 17.5}}, "structure": {"cell": {"a": 8.073}, "sites": [["Mg", "8c", 0.25, 0.25, 0.25], ["Rh", "2a", 0, 0, 0], ["Rh", "12d", 0.25, 0, 0.5], ["Ge", "12e", 0.3135, 0, 0]], "relaxed_in": "r²SCAN", "starting_structure": "a calculated one from the Alexandria database"}, "ground_state": {"method": "r²SCAN", "program": "our DFT code", "energy_above_hull_meV_per_atom": 15, "magnetic_order": "none"}, "run_times": {"this_property": ["Our DFT code, r²SCAN single point with Bader charges (17 atoms, 7×7×7 k-mesh): 40 s on 4 vCPUs (AMD EPYC)."]}}